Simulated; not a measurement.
{"series": "Ta on Zr's site in different crystals", "what_changes": "the host, in order of its band gap", "about": "These values are gathered from the members' own records, and the series may have further members that aren't given here. A pair of members is compared in the methods that have both. The methods disagree on it if two put it in opposite orders, each by more than any stated margin, and it's otherwise too close to tell if one is within that margin. Signs are counted likewise. A percentage is null where the mean size is within the margin. Agreement between methods doesn't show that they're right.", "quantities": [{"quantity": "the donor level, at which it stops being positive, in eV below the conduction-band bottom", "methods_and_checks": ["Each member is one guest atom in a supercell at one k-point, corrected for the cell's size, and usually by a larger cell in r²SCAN, which in narrow gaps has four. With VASP its structures were searched for in PBEsol and relaxed in r²SCAN, with rVV10 where that is named. The hybrids HSE06 and DD-RSH-CAM, in our DFT code, start mainly from those and from each other's, and r²SCAN's levels are set against HSE06's band edges, so the three aren't independent. Spin–orbit coupling is left out. Where an element has several sites, members may be on different ones. A value that isn't settled is left out, and the members' own records have further doubts. On 104 measured levels r²SCAN was 14% of the gap off on average, which passed our mark. It missed on 3d metals on a site and in Ge. On 105 measured levels HSE06 was 13% of the gap off on average, which passed our mark. It missed on 3d metals on a site, on interstitials and in Ge. On 98 measured levels DD-RSH-CAM was 16% of the gap off on average, which passed our mark. It missed on 3d metals on a site, on interstitials, in Ge, on single acceptors, on interstitial hydrogen and on 3d metals. The tests of the method as it's run here weren't blind: the calculation, and our rules for which values count, were refined after results on those cases had been seen, though nothing was fitted to them. In earlier blind tests against measurement, all three passed our mark on hydrogen and missed it on single donors, and r²SCAN passed it on 3d metals and missed it on single acceptors. A level in the gap is never negative, so the tally of signs says nothing here."], "members": [{"member": "Pb2ZrTiO6 (R3m)", "note": "None is counted, though there may be one, in r²SCAN. It isn't settled in HSE06 and DD-RSH-CAM."}, {"member": "ZrO2 (P2_1/c)", "note": "It rests on a trapped carrier's orbital in r²SCAN.", "r²SCAN": 0.9, "HSE06": 0.67, "DD-RSH-CAM": 1.09}, {"member": "HfZrO4 (Cmmm)", "r²SCAN": 0.85, "HSE06": 0.84, "DD-RSH-CAM": 1.33}, {"member": "HfZrO4 (P-1)", "r²SCAN": 0.85, "HSE06": 0.84, "DD-RSH-CAM": 1.29}, {"member": "ZrO2 (Pca2_1)", "r²SCAN": 0.86, "HSE06": 0.83, "DD-RSH-CAM": 1.19}, {"member": "HfZrO4 (P2_1)", "r²SCAN": 1.09, "HSE06": 1.07, "DD-RSH-CAM": 1.46}, {"member": "ZrSiO4 (I4_1/amd)", "note": "It was also given starting structures that our other runs suggested, which other members may have lacked.", "r²SCAN": 1.63, "HSE06": 1.73, "DD-RSH-CAM": 2.49}], "agreement": {"margin": 0.05, "all methods": {"on_each_member's_sign": {"agree": 6, "disagree": 0}, "on_each_pair's_order": {"agree": 9, "disagree": 0, "too_close_to_tell": 6}}, "HSE06 against r²SCAN": {"on_each_member's_sign": {"agree": 6, "disagree": 0}, "on_each_pair's_order": {"agree": 9, "disagree": 0, "too_close_to_tell": 6}, "mean_difference": -0.0333, "mean_absolute_difference_as_percent_of_the_mean_size": 6.5, "mean_absolute_difference_in_changes_between_members_as_percent_of_their_mean_size": 36.9}, "DD-RSH-CAM against r²SCAN": {"on_each_member's_sign": {"agree": 6, "disagree": 0}, "on_each_pair's_order": {"agree": 9, "disagree": 0, "too_close_to_tell": 6}, "mean_difference": 0.445, "mean_absolute_difference_as_percent_of_the_mean_size": 43.2, "mean_absolute_difference_in_changes_between_members_as_percent_of_their_mean_size": 83.0}}}, {"quantity": "the acceptor level, at which it turns negative, in eV above the valence-band top", "methods_and_checks": ["Each member is one guest atom in a supercell at one k-point, corrected for the cell's size, and usually by a larger cell in r²SCAN, which in narrow gaps has four. With VASP its structures were searched for in PBEsol and relaxed in r²SCAN, with rVV10 where that is named. The hybrids HSE06 and DD-RSH-CAM, in our DFT code, start mainly from those and from each other's, and r²SCAN's levels are set against HSE06's band edges, so the three aren't independent. Spin–orbit coupling is left out. Where an element has several sites, members may be on different ones. A value that isn't settled is left out, and the members' own records have further doubts. On 104 measured levels r²SCAN was 14% of the gap off on average, which passed our mark. It missed on 3d metals on a site and in Ge. On 105 measured levels HSE06 was 13% of the gap off on average, which passed our mark. It missed on 3d metals on a site, on interstitials and in Ge. On 98 measured levels DD-RSH-CAM was 16% of the gap off on average, which passed our mark. It missed on 3d metals on a site, on interstitials, in Ge, on single acceptors, on interstitial hydrogen and on 3d metals. The tests of the method as it's run here weren't blind: the calculation, and our rules for which values count, were refined after results on those cases had been seen, though nothing was fitted to them. In earlier blind tests against measurement, all three passed our mark on hydrogen and missed it on single donors, and r²SCAN passed it on 3d metals and missed it on single acceptors. A level in the gap is never negative, so the tally of signs says nothing here."], "members": [{"member": "Pb2ZrTiO6 (R3m)", "note": "None is counted, though there may be one, in r²SCAN. It isn't settled in HSE06 and DD-RSH-CAM."}, {"member": "ZrO2 (P2_1/c)", "note": "It isn't settled in r²SCAN.", "HSE06": 5.04, "DD-RSH-CAM": 5.7}, {"member": "HfZrO4 (Cmmm)", "note": "None is counted, though there may be one, in r²SCAN. It isn't settled in HSE06.", "DD-RSH-CAM": 5.92}, {"member": "HfZrO4 (P-1)", "r²SCAN": 4.96, "HSE06": 5.16, "DD-RSH-CAM": 5.82}, {"member": "ZrO2 (Pca2_1)", "r²SCAN": 4.89, "HSE06": 5.0, "DD-RSH-CAM": 5.57}, {"member": "HfZrO4 (P2_1)", "r²SCAN": 4.93, "HSE06": 5.12, "DD-RSH-CAM": 5.72}, {"member": "ZrSiO4 (I4_1/amd)", "note": "It was also given starting structures that our other runs suggested, which other members may have lacked.", "r²SCAN": 6.24, "HSE06": 6.28, "DD-RSH-CAM": 7.14}], "agreement": {"margin": 0.05, "all methods": {"on_each_member's_sign": {"agree": 5, "disagree": 0}, "on_each_pair's_order": {"agree": 6, "disagree": 0, "too_close_to_tell": 4}}, "HSE06 against DD-RSH-CAM": {"on_each_member's_sign": {"agree": 5, "disagree": 0}, "on_each_pair's_order": {"agree": 7, "disagree": 0, "too_close_to_tell": 3}, "mean_difference": -0.67, "mean_absolute_difference_as_percent_of_the_mean_size": 11.2, "mean_absolute_difference_in_changes_between_members_as_percent_of_their_mean_size": 19.6}, "r²SCAN against DD-RSH-CAM": {"on_each_member's_sign": {"agree": 4, "disagree": 0}, "on_each_pair's_order": {"agree": 4, "disagree": 0, "too_close_to_tell": 2}, "mean_difference": -0.808, "mean_absolute_difference_as_percent_of_the_mean_size": 13.3, "mean_absolute_difference_in_changes_between_members_as_percent_of_their_mean_size": 15.2}}}, {"quantity": "formation energy from the elements at 0 K, with the Fermi level in mid-gap, in eV", "methods_and_checks": ["The guest comes from its element at 0 K, and any atom that it replaces returns to its own, so no compound limits their chemical potentials. The Fermi level is in the middle of HSE06's gap, and each method has its own lowest charge there. The elements have r²SCAN's structures and magnetic orders in each method, but for weak moments and moves worth under 0.05 eV, and any change that r²SCAN found in a larger supercell is added in each. Unless it's noted otherwise, the r²SCAN and rev-vdW-DF2 values are VASP's, shifted by our DFT code's difference from it on single points in r²SCAN. The HSE06 value comes from the same code and supercells as its levels, with no dispersion forces. The rev-vdW-DF2 value comes from single points in VASP on r²SCAN's structures and spins, at each charge within 0.5 eV of the lowest in r²SCAN. HSE06's and rev-vdW-DF2's formation energies haven't been checked against measurements."], "members": [{"member": "Pb2ZrTiO6 (R3m)", "note": "HSE06's value rests on elemental Ta and Zr, and a hybrid is poorly suited to a metal with partly filled d bands.", "r²SCAN": 0.64, "HSE06": 0.69, "rev-vdW-DF2": 0.68}, {"member": "PbZrO3 (Pbam)", "note": "HSE06's value rests on elemental Ta and Zr, and a hybrid is poorly suited to a metal with partly filled d bands. The host is probably unstable at 0 K.", "r²SCAN": 0.73, "HSE06": 0.79, "rev-vdW-DF2": 0.78}, {"member": "ZrO2 (P2_1/c)", "note": "HSE06's value rests on elemental Ta and Zr, and a hybrid is poorly suited to a metal with partly filled d bands.", "r²SCAN": 1.26, "HSE06": 1.28, "rev-vdW-DF2": 1.3}, {"member": "HfZrO4 (Cmmm)", "note": "HSE06's value rests on elemental Ta and Zr, and a hybrid is poorly suited to a metal with partly filled d bands.", "r²SCAN": 1.14, "HSE06": 1.18, "rev-vdW-DF2": 1.13}, {"member": "HfZrO4 (P-1)", "note": "HSE06's value rests on elemental Ta and Zr, and a hybrid is poorly suited to a metal with partly filled d bands.", "r²SCAN": 1.4, "HSE06": 1.39, "rev-vdW-DF2": 1.38}, {"member": "ZrO2 (Pca2_1)", "note": "HSE06's value rests on elemental Ta and Zr, and a hybrid is poorly suited to a metal with partly filled d bands.", "r²SCAN": 1.41, "HSE06": 1.43, "rev-vdW-DF2": 1.44}, {"member": "HfZrO4 (P2_1)", "note": "HSE06's value rests on elemental Ta and Zr, and a hybrid is poorly suited to a metal with partly filled d bands.", "r²SCAN": 1.56, "HSE06": 1.55, "rev-vdW-DF2": 1.54}, {"member": "ZrSiO4 (I4_1/amd)", "note": "HSE06's value rests on elemental Ta and Zr, and a hybrid is poorly suited to a metal with partly filled d bands. It was also given starting structures that our other runs suggested, which other members may have lacked.", "r²SCAN": 2.2, "HSE06": 2.23, "rev-vdW-DF2": 2.05}], "agreement": {"margin": 0.1, "all methods": {"on_each_member's_sign": {"agree": 8, "disagree": 0}, "on_each_pair's_order": {"agree": 23, "disagree": 0, "too_close_to_tell": 5}}, "HSE06 against r²SCAN": {"on_each_member's_sign": {"agree": 8, "disagree": 0}, "on_each_pair's_order": {"agree": 25, "disagree": 0, "too_close_to_tell": 3}, "mean_difference": 0.025, "mean_absolute_difference_as_percent_of_the_mean_size": 2.3, "mean_absolute_difference_in_changes_between_members_as_percent_of_their_mean_size": 5.4}, "rev-vdW-DF2 against r²SCAN": {"on_each_member's_sign": {"agree": 8, "disagree": 0}, "on_each_pair's_order": {"agree": 24, "disagree": 0, "too_close_to_tell": 4}, "mean_difference": -0.005, "mean_absolute_difference_as_percent_of_the_mean_size": 3.5, "mean_absolute_difference_in_changes_between_members_as_percent_of_their_mean_size": 12.0}}}]}